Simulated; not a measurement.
{"formula": "Y6O5F8", "space_group": "C222", "property": "band gap", "method": {"name": "HSE06, without phonons or spin–orbit coupling, but for the values that name the coupling", "program": "dft"}, "notes": ["Coordinates of k are in the reciprocal axes of the conventional cell."], "caution": "The crystal's structure or ground state is in some doubt; see the notes after the results.", "structure": {"cell": {"a": 5.457, "b": 17.274, "c": 5.463}, "sites": [["Y", "4k", 0.25, 0.25, 0.7964], ["Y", "8l", 0.2318, 0.0877, 0.213], ["O", "2a", 0, 0, 0], ["O", "4g", 0, 0.1705, 0], ["O", "4g", 0, 0.3396, 0], ["F", "2b", 0, 0.5, 0], ["F", "2d", 0, 0, 0.5], ["F", "4h", 0, 0.1473, 0.5], ["F", "4h", 0, 0.2906, 0.5], ["F", "4h", 0, 0.4315, 0.5]], "relaxed_in": "r²SCAN", "starting_structure": "a calculated one from the Materials Project"}, "values": {"band_gap_eV": 6.68, "gap_type": "indirect, but nearly direct", "valence_top_at": "zone-boundary point k = (0, 1, 0)", "conduction_bottom_at": "Γ", "least_direct_gap_eV": 6.7, "least_direct_gap_at": "Γ", "band_gap_with_spin_orbit_eV": 6.68}, "ground_state": {"method": "r²SCAN", "program": "dft", "energy_above_hull_meV_per_atom": 77, "band_gap_eV": 5.53, "magnetic_order": "none"}, "notes_on_the_results": {"notes": ["Spin–orbit coupling doesn't change the gap in r²SCAN on this structure, and so is taken not to change HSE06's.", "The remaining notes are on the crystal's structure and ground state.", "The crystal's relaxation began in space group C2 with 19 atoms in the primitive cell, and ended within 0.03 Å of the higher symmetry of space group C222.", "Another structure of this formula, one from the Materials Project in space group P2_1/c, lies 64 meV per atom below the crystal."], "on_the_method": {"known_error": "In our tests on 19 crystals other than halides to which it gave over 6 eV, HSE06 missed the measured gap, mostly an edge of absorption, by 0.65 eV on average, and was usually too narrow."}}, "run_times": {"this_property": ["HSE06 single point with band energies (19 atoms, 36 k-points, bands at 3 k-points): 23 s on 16 vCPUs (AMD EPYC).", "r²SCAN+SOC single point with band energies (19 atoms, 36 k-points, with a search for the band edges over many further k-points): 51 s on 16 vCPUs (AMD EPYC).", "Together these used 20 vCPU-minutes.", "Of these, the runs added for a study of the band edges with spin–orbit coupling (methods run: r²SCAN+SOC) used 14 vCPU-minutes.", "A calculation may also rest on runs that weren't added for it."]}}